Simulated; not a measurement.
{"formula": "Gd4B4O11F2", "space_group": "C2/c", "property": "infrared spectrum", "method": {"name": "r²SCAN, from the harmonic vibrations at Γ and the Born charges, with those charges from Berry phases, and with the electronic permittivity in HSE06", "program": "dft", "known_error": "In our tests of r²SCAN on 200 measured infrared and Raman lines of 41 crystals, half of the frequencies were within 1.6% and nine in ten within 7%, soft ones worst, but no intensity was compared with a measurement; none of those tests was on a magnet."}, "notes": ["In our tests HSE06's electronic permittivity was 5% below the measured one in MnO, and 7 to 25% below PBEsol+U's in four oxides.", "By symmetry, the optical modes are 31Ag + 32Bg, seen in Raman spectra alone; and 30Au + 30Bu, seen in infrared spectra alone.", "Only a few kinds of bond are examined in naming a mode's motion, so it may also stretch others.", "The lines are at their harmonic, transverse frequencies. Stability away from Γ wasn't calculated. Intensities are areas, averaged over directions and for a mole of the formula as it's written. A relative one has the largest as 100, and is null where symmetry forbids the line. Brackets give the direction of the field that is absorbed. Only the main shares of the kinetic energy are given.", "The remaining notes are on the crystal's structure and ground state.", "The gap in r²SCAN is typically 20 to 30% too narrow, by our tests.", "r²SCAN can choose the wrong magnetic order, or give one to a crystal that really has none."], "caution": "The crystal's structure or ground state is in some doubt; see the notes after the results.", "structure": {"cell": {"a": 13.598, "b": 4.638, "c": 13.734, "beta": 91.19}, "sites": [["Gd", "8f", 0.0591, 0.0208, 0.3705], ["Gd", "8f", 0.2202, 0.0181, 0.13], ["B", "8f", 0.0931, 0.4767, 0.214], ["B", "8f", 0.0955, 0.454, 0.5247], ["O", "4e", 0, 0.3467, 0.25], ["O", "8f", 0.0796, 0.1648, 0.535], ["O", "8f", 0.0877, 0.3686, 0.1057], ["O", "8f", 0.0989, 0.2206, 0.7246], ["O", "8f", 0.1144, 0.4402, 0.9343], ["O", "8f", 0.1742, 0.3153, 0.257], ["F", "8f", 0.2305, 0.0247, 0.4232]], "relaxed_in": "r²SCAN", "starting_structure": "a calculated one from the Materials Project"}, "values": {"infrared_active_lines": 60, "strongest_line_cm-1": 1272, "its_intensity_km_per_mol": 2902, "total_intensity_km_per_mol": 17793, "highest_polar_longitudinal_frequency_cm-1": 1402, "lines": [{"frequency_cm-1": 61, "symmetry": "Au (∥ b)", "relative_intensity": 0, "raman_active": false, "kinetic_energy": "Gd 89%"}, {"frequency_cm-1": 65, "symmetry": "Bg", "relative_intensity": null, "raman_active": true, "kinetic_energy": "Gd 76%, O 18%"}, {"frequency_cm-1": 70, "symmetry": "Bu (⊥ b)", "relative_intensity": 2, "raman_active": false, "kinetic_energy": "Gd 77%, O 16%"}, {"frequency_cm-1": 73, "symmetry": "Ag", "relative_intensity": null, "raman_active": true, "kinetic_energy": "Gd 84%"}, {"frequency_cm-1": 79, "symmetry": "Bg", "relative_intensity": null, "raman_active": true, "kinetic_energy": "Gd 83%"}, {"frequency_cm-1": 82, "symmetry": "Bg", "relative_intensity": null, "raman_active": true, "kinetic_energy": "Gd 86%"}, {"frequency_cm-1": 83, "symmetry": "Ag", "relative_intensity": null, "raman_active": true, "kinetic_energy": "Gd 97%"}, {"frequency_cm-1": 94, "symmetry": "Bu (⊥ b)", "relative_intensity": 5, "raman_active": false, "kinetic_energy": "Gd 70%, O 19%"}, {"frequency_cm-1": 108, "symmetry": "Bg", "relative_intensity": null, "raman_active": true, "kinetic_energy": "Gd 90%"}, {"frequency_cm-1": 112, "symmetry": "Bu (⊥ b)", "relative_intensity": 2, "raman_active": false, "kinetic_energy": "Gd 94%"}, {"frequency_cm-1": 112, "symmetry": "Ag", "relative_intensity": null, "raman_active": true, "kinetic_energy": "Gd 81%"}, {"frequency_cm-1": 114, "symmetry": "Au (∥ b)", "relative_intensity": 0, "raman_active": false, "kinetic_energy": "Gd 97%"}, {"frequency_cm-1": 118, "symmetry": "Ag", "relative_intensity": null, "raman_active": true, "kinetic_energy": "Gd 90%"}, {"frequency_cm-1": 120, "symmetry": "Au (∥ b)", "relative_intensity": 1, "raman_active": false, "kinetic_energy": "Gd 91%"}, {"frequency_cm-1": 132, "symmetry": "Ag", "relative_intensity": null, "raman_active": true, "kinetic_energy": "Gd 66%, O 19%"}, {"frequency_cm-1": 132, "symmetry": "Bg", "relative_intensity": null, "raman_active": true, "kinetic_energy": "Gd 72%, F 16%"}, {"frequency_cm-1": 138, "symmetry": "Bu (⊥ b)", "relative_intensity": 17, "raman_active": false, "kinetic_energy": "F 39%, Gd 33%, O 25%"}, {"frequency_cm-1": 139, "symmetry": "Au (∥ b)", "relative_intensity": 0, "raman_active": false, "kinetic_energy": "Gd 85%"}, {"frequency_cm-1": 151, "symmetry": "Bg", "relative_intensity": null, "raman_active": true, "kinetic_energy": "Gd 57%, O 31%"}, {"frequency_cm-1": 152, "symmetry": "Ag", "relative_intensity": null, "raman_active": true, "kinetic_energy": "Gd 72%, F 19%"}, {"frequency_cm-1": 158, "symmetry": "Au (∥ b)", "relative_intensity": 3, "raman_active": false, "kinetic_energy": "Gd 39%, F 36%, O 22%"}, {"frequency_cm-1": 159, "symmetry": "Bu (⊥ b)", "relative_intensity": 10, "raman_active": false, "kinetic_energy": "Gd 72%"}, {"frequency_cm-1": 171, "symmetry": "Bu (⊥ b)", "relative_intensity": 3, "raman_active": false, "kinetic_energy": "O 42%, F 39%, Gd 15%", "motion": "stretches Gd–F and Gd–O"}, {"frequency_cm-1": 171, "symmetry": "Au (∥ b)", "relative_intensity": 19, "raman_active": false, "kinetic_energy": "F 54%, O 28%, Gd 16%", "motion": "stretches Gd–F"}, {"frequency_cm-1": 175, "symmetry": "Bg", "relative_intensity": null, "raman_active": true, "kinetic_energy": "Gd 36%, O 36%, F 24%"}, {"frequency_cm-1": 178, "symmetry": "Ag", "relative_intensity": null, "raman_active": true, "kinetic_energy": "O 43%, F 28%, Gd 23%"}, {"frequency_cm-1": 188, "symmetry": "Au (∥ b)", "relative_intensity": 2, "raman_active": false, "kinetic_energy": "Gd 59%, O 25%"}, {"frequency_cm-1": 196, "symmetry": "Bg", "relative_intensity": null, "raman_active": true, "kinetic_energy": "O 48%, Gd 41%", "motion": "stretches Gd–O"}, {"frequency_cm-1": 201, "symmetry": "Bu (⊥ b)", "relative_intensity": 28, "raman_active": false, "kinetic_energy": "Gd 46%, O 38%", "motion": "stretches Gd–O"}, {"frequency_cm-1": 210, "symmetry": "Bg", "relative_intensity": null, "raman_active": true, "kinetic_energy": "F 60%, O 19%, Gd 19%", "motion": "stretches Gd–F"}, {"frequency_cm-1": 216, "symmetry": "Ag", "relative_intensity": null, "raman_active": true, "kinetic_energy": "O 63%, Gd 22%"}, {"frequency_cm-1": 222, "symmetry": "Au (∥ b)", "relative_intensity": 18, "raman_active": false, "kinetic_energy": "O 49%, F 25%, Gd 19%", "motion": "stretches Gd–O and Gd–F"}, {"frequency_cm-1": 224, "symmetry": "Bu (⊥ b)", "relative_intensity": 1, "raman_active": false, "kinetic_energy": "O 56%, F 29%", "motion": "bends B₄O₁₁ groups"}, {"frequency_cm-1": 226, "symmetry": "Ag", "relative_intensity": null, "raman_active": true, "kinetic_energy": "F 49%, Gd 35%, O 16%"}, {"frequency_cm-1": 231, "symmetry": "Bg", "relative_intensity": null, "raman_active": true, "kinetic_energy": "O 66%, F 21%", "motion": "bends B₄O₁₁ groups"}, {"frequency_cm-1": 239, "symmetry": "Au (∥ b)", "relative_intensity": 0, "raman_active": false, "kinetic_energy": "O 45%, F 37%", "motion": "stretches Gd–F and Gd–O"}, {"frequency_cm-1": 242, "symmetry": "Bu (⊥ b)", "relative_intensity": 11, "raman_active": false, "kinetic_energy": "O 44%, F 31%, Gd 17%"}, {"frequency_cm-1": 244, "symmetry": "Ag", "relative_intensity": null, "raman_active": true, "kinetic_energy": "O 45%, F 35%", "motion": "stretches Gd–F and Gd–O"}, {"frequency_cm-1": 252, "symmetry": "Bu (⊥ b)", "relative_intensity": 13, "raman_active": false, "kinetic_energy": "O 61%, F 18%", "motion": "stretches Gd–O"}, {"frequency_cm-1": 253, "symmetry": "Bg", "relative_intensity": null, "raman_active": true, "kinetic_energy": "O 57%, F 22%"}, {"frequency_cm-1": 265, "symmetry": "Au (∥ b)", "relative_intensity": 4, "raman_active": false, "kinetic_energy": "O 46%, F 41%", "motion": "stretches Gd–F and Gd–O"}, {"frequency_cm-1": 270, "symmetry": "Ag", "relative_intensity": null, "raman_active": true, "kinetic_energy": "O 62%, F 30%", "motion": "stretches Gd–O"}, {"frequency_cm-1": 275, "symmetry": "Bg", "relative_intensity": null, "raman_active": true, "kinetic_energy": "O 67%, B 17%"}, {"frequency_cm-1": 281, "symmetry": "Ag", "relative_intensity": null, "raman_active": true, "kinetic_energy": "O 62%, F 28%", "motion": "bends B₄O₁₁ groups"}, {"frequency_cm-1": 281, "symmetry": "Bu (⊥ b)", "relative_intensity": 6, "raman_active": false, "kinetic_energy": "O 71%, F 19%", "motion": "stretches Gd–O"}, {"frequency_cm-1": 291, "symmetry": "Bg", "relative_intensity": null, "raman_active": true, "kinetic_energy": "O 70%, F 28%", "motion": "stretches Gd–O"}, {"frequency_cm-1": 293, "symmetry": "Au (∥ b)", "relative_intensity": 4, "raman_active": false, "kinetic_energy": "O 86%", "motion": "bends B₄O₁₁ groups"}, {"frequency_cm-1": 300, "symmetry": "Ag", "relative_intensity": null, "raman_active": true, "kinetic_energy": "O 64%, F 28%"}, {"frequency_cm-1": 308, "symmetry": "Bg", "relative_intensity": null, "raman_active": true, "kinetic_energy": "O 55%, F 38%", "motion": "stretches Gd–O and Gd–F"}, {"frequency_cm-1": 316, "symmetry": "Bu (⊥ b)", "relative_intensity": 0, "raman_active": false, "kinetic_energy": "O 82%", "motion": "stretches Gd–O"}, {"frequency_cm-1": 325, "symmetry": "Bu (⊥ b)", "relative_intensity": 1, "raman_active": false, "kinetic_energy": "O 82%", "motion": "bends B₄O₁₁ groups"}, {"frequency_cm-1": 325, "symmetry": "Au (∥ b)", "relative_intensity": 0, "raman_active": false, "kinetic_energy": "F 50%, O 39%"}, {"frequency_cm-1": 330, "symmetry": "Bg", "relative_intensity": null, "raman_active": true, "kinetic_energy": "O 69%, B 17%", "motion": "stretches Gd–O"}, {"frequency_cm-1": 336, "symmetry": "Bu (⊥ b)", "relative_intensity": 6, "raman_active": false, "kinetic_energy": "O 49%, F 43%"}, {"frequency_cm-1": 336, "symmetry": "Ag", "relative_intensity": null, "raman_active": true, "kinetic_energy": "O 60%, F 25%", "motion": "stretches Gd–O"}, {"frequency_cm-1": 339, "symmetry": "Au (∥ b)", "relative_intensity": 2, "raman_active": false, "kinetic_energy": "O 77%", "motion": "bends B₄O₁₁ groups"}, {"frequency_cm-1": 341, "symmetry": "Ag", "relative_intensity": null, "raman_active": true, "kinetic_energy": "O 86%", "motion": "bends B₄O₁₁ groups"}, {"frequency_cm-1": 349, "symmetry": "Au (∥ b)", "relative_intensity": 0, "raman_active": false, "kinetic_energy": "O 90%", "motion": "bends B₄O₁₁ groups"}, {"frequency_cm-1": 362, "symmetry": "Bg", "relative_intensity": null, "raman_active": true, "kinetic_energy": "O 60%, F 32%", "motion": "stretches Gd–O"}, {"frequency_cm-1": 363, "symmetry": "Au (∥ b)", "relative_intensity": 0, "raman_active": false, "kinetic_energy": "O 97%", "motion": "bends B₄O₁₁ groups"}, {"frequency_cm-1": 365, "symmetry": "Ag", "relative_intensity": null, "raman_active": true, "kinetic_energy": "O 88%", "motion": "bends B₄O₁₁ groups"}, {"frequency_cm-1": 379, "symmetry": "Bu (⊥ b)", "relative_intensity": 2, "raman_active": false, "kinetic_energy": "O 84%", "motion": "bends B₄O₁₁ groups"}, {"frequency_cm-1": 380, "symmetry": "Bg", "relative_intensity": null, "raman_active": true, "kinetic_energy": "O 91%", "motion": "bends B₄O₁₁ groups"}, {"frequency_cm-1": 388, "symmetry": "Ag", "relative_intensity": null, "raman_active": true, "kinetic_energy": "O 80%", "motion": "bends B₄O₁₁ groups"}, {"frequency_cm-1": 390, "symmetry": "Au (∥ b)", "relative_intensity": 0, "raman_active": false, "kinetic_energy": "O 94%", "motion": "bends B₄O₁₁ groups"}, {"frequency_cm-1": 411, "symmetry": "Ag", "relative_intensity": null, "raman_active": true, "kinetic_energy": "O 93%", "motion": "bends B₄O₁₁ groups"}, {"frequency_cm-1": 414, "symmetry": "Bg", "relative_intensity": null, "raman_active": true, "kinetic_energy": "O 92%", "motion": "bends B₄O₁₁ groups"}, {"frequency_cm-1": 415, "symmetry": "Au (∥ b)", "relative_intensity": 0, "raman_active": false, "kinetic_energy": "O 73%", "motion": "bends B₄O₁₁ groups"}, {"frequency_cm-1": 424, "symmetry": "Bu (⊥ b)", "relative_intensity": 1, "raman_active": false, "kinetic_energy": "O 95%", "motion": "bends B₄O₁₁ groups"}, {"frequency_cm-1": 437, "symmetry": "Bg", "relative_intensity": null, "raman_active": true, "kinetic_energy": "O 72%, B 25%", "motion": "bends B₄O₁₁ groups"}, {"frequency_cm-1": 448, "symmetry": "Bg", "relative_intensity": null, "raman_active": true, "kinetic_energy": "O 90%", "motion": "bends B₄O₁₁ groups"}, {"frequency_cm-1": 453, "symmetry": "Au (∥ b)", "relative_intensity": 0, "raman_active": false, "kinetic_energy": "O 82%", "motion": "bends B₄O₁₁ groups"}, {"frequency_cm-1": 453, "symmetry": "Ag", "relative_intensity": null, "raman_active": true, "kinetic_energy": "O 79%, B 19%", "motion": "bends B₄O₁₁ groups"}, {"frequency_cm-1": 454, "symmetry": "Bu (⊥ b)", "relative_intensity": 0, "raman_active": false, "kinetic_energy": "O 90%", "motion": "bends B₄O₁₁ groups"}, {"frequency_cm-1": 472, "symmetry": "Bu (⊥ b)", "relative_intensity": 2, "raman_active": false, "kinetic_energy": "O 72%, B 26%", "motion": "bends B₄O₁₁ groups"}, {"frequency_cm-1": 524, "symmetry": "Ag", "relative_intensity": null, "raman_active": true, "kinetic_energy": "O 94%", "motion": "bends B₄O₁₁ groups"}, {"frequency_cm-1": 524, "symmetry": "Au (∥ b)", "relative_intensity": 1, "raman_active": false, "kinetic_energy": "O 94%", "motion": "bends B₄O₁₁ groups"}, {"frequency_cm-1": 593, "symmetry": "Bu (⊥ b)", "relative_intensity": 4, "raman_active": false, "kinetic_energy": "O 87%", "motion": "bends B₄O₁₁ groups"}, {"frequency_cm-1": 600, "symmetry": "Bg", "relative_intensity": null, "raman_active": true, "kinetic_energy": "O 86%", "motion": "bends B₄O₁₁ groups"}, {"frequency_cm-1": 609, "symmetry": "Ag", "relative_intensity": null, "raman_active": true, "kinetic_energy": "O 83%, B 17%", "motion": "bends B₄O₁₁ groups"}, {"frequency_cm-1": 616, "symmetry": "Au (∥ b)", "relative_intensity": 0, "raman_active": false, "kinetic_energy": "O 87%", "motion": "bends B₄O₁₁ groups"}, {"frequency_cm-1": 632, "symmetry": "Bu (⊥ b)", "relative_intensity": 11, "raman_active": false, "kinetic_energy": "O 70%, B 30%", "motion": "bends B₄O₁₁ groups"}, {"frequency_cm-1": 636, "symmetry": "Bg", "relative_intensity": null, "raman_active": true, "kinetic_energy": "O 81%, B 19%", "motion": "bends B₄O₁₁ groups"}, {"frequency_cm-1": 653, "symmetry": "Ag", "relative_intensity": null, "raman_active": true, "kinetic_energy": "O 93%", "motion": "bends B₄O₁₁ groups"}, {"frequency_cm-1": 659, "symmetry": "Au (∥ b)", "relative_intensity": 0, "raman_active": false, "kinetic_energy": "O 83%, B 16%", "motion": "bends B₄O₁₁ groups"}, {"frequency_cm-1": 661, "symmetry": "Bg", "relative_intensity": null, "raman_active": true, "kinetic_energy": "O 88%", "motion": "bends B₄O₁₁ groups"}, {"frequency_cm-1": 662, "symmetry": "Bu (⊥ b)", "relative_intensity": 7, "raman_active": false, "kinetic_energy": "O 86%", "motion": "bends B₄O₁₁ groups"}, {"frequency_cm-1": 675, "symmetry": "Ag", "relative_intensity": null, "raman_active": true, "kinetic_energy": "O 84%, B 15%", "motion": "bends B₄O₁₁ groups"}, {"frequency_cm-1": 681, "symmetry": "Au (∥ b)", "relative_intensity": 0, "raman_active": false, "kinetic_energy": "O 65%, B 35%", "motion": "bends B₄O₁₁ groups"}, {"frequency_cm-1": 685, "symmetry": "Bu (⊥ b)", "relative_intensity": 9, "raman_active": false, "kinetic_energy": "O 54%, B 45%", "motion": "bends B₄O₁₁ groups"}, {"frequency_cm-1": 693, "symmetry": "Bg", "relative_intensity": null, "raman_active": true, "kinetic_energy": "O 88%", "motion": "bends B₄O₁₁ groups"}, {"frequency_cm-1": 697, "symmetry": "Au (∥ b)", "relative_intensity": 0, "raman_active": false, "kinetic_energy": "O 62%, B 37%", "motion": "bends B₄O₁₁ groups"}, {"frequency_cm-1": 704, "symmetry": "Bu (⊥ b)", "relative_intensity": 20, "raman_active": false, "kinetic_energy": "O 72%, B 28%", "motion": "bends B₄O₁₁ groups"}, {"frequency_cm-1": 738, "symmetry": "Bu (⊥ b)", "relative_intensity": 47, "raman_active": false, "kinetic_energy": "O 52%, B 47%"}, {"frequency_cm-1": 740, "symmetry": "Ag", "relative_intensity": null, "raman_active": true, "kinetic_energy": "O 50%, B 49%", "motion": "bends B₄O₁₁ groups"}, {"frequency_cm-1": 758, "symmetry": "Au (∥ b)", "relative_intensity": 2, "raman_active": false, "kinetic_energy": "O 73%, B 27%", "motion": "stretches B–O"}, {"frequency_cm-1": 760, "symmetry": "Bg", "relative_intensity": null, "raman_active": true, "kinetic_energy": "B 65%, O 34%", "motion": "bends B₄O₁₁ groups"}, {"frequency_cm-1": 771, "symmetry": "Ag", "relative_intensity": null, "raman_active": true, "kinetic_energy": "B 57%, O 43%", "motion": "bends B₄O₁₁ groups"}, {"frequency_cm-1": 782, "symmetry": "Bg", "relative_intensity": null, "raman_active": true, "kinetic_energy": "O 60%, B 40%", "motion": "stretches B–O"}, {"frequency_cm-1": 808, "symmetry": "Ag", "relative_intensity": null, "raman_active": true, "kinetic_energy": "O 52%, B 48%", "motion": "stretches B–O"}, {"frequency_cm-1": 824, "symmetry": "Au (∥ b)", "relative_intensity": 0, "raman_active": false, "kinetic_energy": "B 60%, O 39%", "motion": "stretches B–O"}, {"frequency_cm-1": 885, "symmetry": "Bu (⊥ b)", "relative_intensity": 63, "raman_active": false, "kinetic_energy": "B 52%, O 48%", "motion": "stretches B–O"}, {"frequency_cm-1": 891, "symmetry": "Bg", "relative_intensity": null, "raman_active": true, "kinetic_energy": "O 50%, B 49%", "motion": "stretches B–O"}, {"frequency_cm-1": 892, "symmetry": "Bu (⊥ b)", "relative_intensity": 32, "raman_active": false, "kinetic_energy": "O 74%, B 25%", "motion": "stretches B–O"}, {"frequency_cm-1": 936, "symmetry": "Bg", "relative_intensity": null, "raman_active": true, "kinetic_energy": "O 61%, B 38%", "motion": "stretches B–O"}, {"frequency_cm-1": 953, "symmetry": "Au (∥ b)", "relative_intensity": 0, "raman_active": false, "kinetic_energy": "O 92%", "motion": "stretches B–O"}, {"frequency_cm-1": 964, "symmetry": "Ag", "relative_intensity": null, "raman_active": true, "kinetic_energy": "O 89%", "motion": "stretches B–O"}, {"frequency_cm-1": 974, "symmetry": "Bu (⊥ b)", "relative_intensity": 3, "raman_active": false, "kinetic_energy": "O 97%", "motion": "stretches B–O"}, {"frequency_cm-1": 980, "symmetry": "Bg", "relative_intensity": null, "raman_active": true, "kinetic_energy": "O 96%", "motion": "stretches B–O"}, {"frequency_cm-1": 1005, "symmetry": "Au (∥ b)", "relative_intensity": 0, "raman_active": false, "kinetic_energy": "B 67%, O 33%", "motion": "stretches B–O"}, {"frequency_cm-1": 1009, "symmetry": "Ag", "relative_intensity": null, "raman_active": true, "kinetic_energy": "B 64%, O 36%", "motion": "stretches B–O"}, {"frequency_cm-1": 1072, "symmetry": "Bu (⊥ b)", "relative_intensity": 2, "raman_active": false, "kinetic_energy": "B 76%, O 24%", "motion": "stretches B–O antisymmetrically"}, {"frequency_cm-1": 1073, "symmetry": "Bg", "relative_intensity": null, "raman_active": true, "kinetic_energy": "B 76%, O 24%", "motion": "stretches B–O antisymmetrically"}, {"frequency_cm-1": 1095, "symmetry": "Ag", "relative_intensity": null, "raman_active": true, "kinetic_energy": "B 78%, O 22%", "motion": "stretches B–O"}, {"frequency_cm-1": 1096, "symmetry": "Au (∥ b)", "relative_intensity": 64, "raman_active": false, "kinetic_energy": "B 78%, O 22%", "motion": "stretches B–O"}, {"frequency_cm-1": 1260, "symmetry": "Bg", "relative_intensity": null, "raman_active": true, "kinetic_energy": "B 71%, O 29%", "motion": "stretches B–O"}, {"frequency_cm-1": 1260, "symmetry": "Ag", "relative_intensity": null, "raman_active": true, "kinetic_energy": "B 72%, O 28%", "motion": "stretches B–O"}, {"frequency_cm-1": 1268, "symmetry": "Bu (⊥ b)", "relative_intensity": 7, "raman_active": false, "kinetic_energy": "B 74%, O 26%", "motion": "stretches B–O"}, {"frequency_cm-1": 1272, "symmetry": "Au (∥ b)", "relative_intensity": 100, "raman_active": false, "kinetic_energy": "B 75%, O 25%", "motion": "stretches B–O"}, {"frequency_cm-1": 1297, "symmetry": "Ag", "relative_intensity": null, "raman_active": true, "kinetic_energy": "B 73%, O 26%", "motion": "stretches B–O antisymmetrically"}, {"frequency_cm-1": 1297, "symmetry": "Bg", "relative_intensity": null, "raman_active": true, "kinetic_energy": "B 73%, O 27%", "motion": "stretches B–O antisymmetrically"}, {"frequency_cm-1": 1333, "symmetry": "Bu (⊥ b)", "relative_intensity": 71, "raman_active": false, "kinetic_energy": "B 74%, O 26%", "motion": "stretches B–O antisymmetrically"}, {"frequency_cm-1": 1391, "symmetry": "Au (∥ b)", "relative_intensity": 3, "raman_active": false, "kinetic_energy": "B 72%, O 28%", "motion": "stretches B–O"}]}, "ground_state": {"method": "r²SCAN", "program": "dft", "energy_above_hull_meV_per_atom": 16, "magnetic_order": "antiferromagnetic", "kind_of_order_is_decided_in_this_method": false}, "notes_on_the_results": {"notes": ["The Born charges, as means over directions and each element's atoms, are 3.99 for Gd, 2.43 for B, −2.07 for O and −1.44 for F. A line's dipole needn't follow from the mean Born charges, since their principal values run from 1.07 to 3.16 for B and from −2.81 to −1.46 for O.", "The remaining notes are on the crystal's structure and ground state.", "The magnetic order is undecided, since the lowest states are too close to rank with confidence.", "The gap depends on the order: in r²SCAN and on the same k-points, another state, with a net moment of 7.0 μB per formula unit, has a gap that is 0.06 eV narrower."]}, "run_times": {"this_property": ["r²SCAN finite-difference Γ-point phonons with their ground state (42 atoms, 24 k-points, spin-polarised): 2.0 h on 16 vCPUs (Intel Xeon).", "r²SCAN single point with Berry-phase polarisation, 64 runs (42 atoms, 50 k-points, spin-polarised): 56 s to 4.1 min each on 16 vCPUs, summing to 1.9 h.", "HSE06 single point (42 atoms, 15 k-points, spin-polarised): 2.8 min on 16 vCPUs (Intel Xeon).", "HSE06 DFPT permittivity and Born charges with their ground state (42 atoms, 15 k-points, further k-points of its own for the field's response, spin-polarised): 31 min on 32 vCPUs (Intel Xeon).", "Together these used 80 vCPU-hours."]}}